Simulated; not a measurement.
{"formula": "As2Se3", "space_group": "C2/m", "property": "a dopant's or impurity's charge states, levels and formation energy", "of": {"defect": "Sn on As's site", "site": ["As", "4i", 0.2954, 0, 0.8623]}, "series": ["Guests on As's site in As2Se3 (C2/m)", "Sn on As's site in different crystals"], "results": {"r²SCAN+rVV10": {"method": {"name": "r²SCAN+rVV10 supercell at one k-point, searched from several starting structures in PBEsol, corrected for its size, and set against HSE06's band edges, with the energies of the states that are stable or nearly so from a larger supercell of 100 atoms at four k-points", "program": "VASP 6.6.1 for the supercells and the alignment of the band edges, and our DFT code for the host's permittivities, gap in HSE06 and competing phases, with our own scripts for the search, the relaxations and the size correction", "known_error": "As it's run here, 23 levels of single acceptors were 0.20 eV from measured ones on average, or 48% of their mean depth, and mostly too deep. It gave no value for 1 more, which may be the harder ones. For impurities of all sorts it missed our pass mark in Ge, since it lacked over a fifth of the levels and it often mistook the change from one guest to another: 29 levels were 24% of the gap off on average, and mostly too high. The tests of the method as it's run here weren't blind: the calculation, and our rules for which values count, were refined after results on those cases had been seen, though nothing was fitted to them. With earlier builds and no larger supercell, a blind test missed our pass mark on 15 acceptors, whose depths were 0.20 eV from measured ones on average (75% of the mean depth), and mostly too large. Formation energies were checked only for 8 interstitial 3d metals in Si, and were 0.43 eV (16%) from measured ones on average, and mostly too low.", "formation_energies": "They are VASP's, all lowered by 0.03 eV, which is our DFT code's difference from it on single points at a charge of +1, each with its own elements. That is because VASP's PAW files here are lighter."}, "values": {"host_band_gap_in_HSE06_eV": 1.06, "stable_charges": [1, 0], "further_charges_may_be_stable": true, "transition_levels": [{"charges": "+1/0", "above_valence_band_eV": 0.96, "below_conduction_band_eV": 0.1, "kind": "probably a shallow donor"}], "formation_energy_with_fermi_level_at_valence_band_top_eV": {"0": 0.7}, "growth_for_these_energies": {"favours_the_defect": "most", "chemical_potentials_from_elements_at_0_K_eV": {"Sn": -0.92, "As": 0.0}, "in_equilibrium_with": ["elemental As", "solid SnSe₂ from the Materials Project"]}, "unpaired_electrons": {"+1": 0, "0": 1}}, "bader_charges": {"method": "Bader's partition of r²SCAN+rVV10's density in our DFT code, on VASP's structures and spins, in units of e. They are usually much smaller than formal charges.", "by_the_cell's_charge": {"+1": {"guest": 1.37, "atom_that_it_replaces": 0.66, "nearest_neighbours": [{"element": "Se", "count": 6, "mean_charge": -0.48, "in_the_perfect_crystal": -0.4}]}, "0": {"guest": 1.21, "atom_that_it_replaces": 0.66, "nearest_neighbours": [{"element": "Se", "count": 6, "mean_charge": -0.49, "in_the_perfect_crystal": -0.4}]}}}, "second_code": {"method": "Our DFT code repeated the stable states in r²SCAN+rVV10 as single points on VASP's structures and spins, with its own PAW files and its own energies of the elements. It then searched each for a lower electronic state, with the spin free and the atoms held. The structures, the band edges, any change in a larger supercell and any hydrogen-like estimate are taken from the first calculation, so those aren't checked.", "levels_above_valence_band": {"(+1/0)": {"VASP_eV": 0.96, "dft_eV": 0.94, "difference_as_percent_of_the_gap": -1.1}}, "formation_energy_from_the_elements_in_mid_gap": {"VASP_eV": -0.62, "dft_eV": -0.65, "difference_as_percent": -4.9}, "search_by_charge": {"+1": "It found no state more than 0.05 eV lower.", "0": "It found no state more than 0.05 eV lower."}}}, "HSE06": {"method": {"name": "HSE06 supercell at one k-point, with the atoms relaxed from where r²SCAN+rVV10 left them after a search in PBEsol, and corrected for its size, with r²SCAN+rVV10's changes of energy in a larger supercell of 100 atoms at four k-points", "program": "Our DFT code, after the semilocal runs in VASP 6.6.1, with our own scripts for the search, the relaxations and the size correction", "known_error": "As it's run here, 22 levels of single acceptors were 0.12 eV from measured ones on average, or 29% of their mean depth. It gave no value for 2 more, which may be the harder ones. For impurities of all sorts it missed our pass mark in Ge, since it lacked over a fifth of the levels and it often mistook the change from one guest to another: 30 levels were 24% of the gap off on average, and mostly too high. The tests of the method as it's run here weren't blind: the calculation, and our rules for which values count, were refined after results on those cases had been seen, though nothing was fitted to them."}, "values": {"host_band_gap_eV": 1.02, "stable_charges": [1, -1], "further_charges_may_be_stable": true, "transition_levels": [{"charges": "+1/-1", "above_valence_band_eV": 0.83, "below_conduction_band_eV": 0.19}]}}, "DD-RSH-CAM": {"method": {"name": "DD-RSH-CAM supercell at one k-point, with the atoms relaxed from where r²SCAN+rVV10 left them after a search in PBEsol, and corrected for its size, with r²SCAN+rVV10's changes of energy in a larger supercell of 100 atoms at four k-points", "program": "Our DFT code, after the semilocal runs in VASP 6.6.1, with our own scripts for the search, the relaxations and the size correction", "known_error": "As it's run here, 20 levels of single acceptors were 0.53 eV from measured ones on average, or 122% of their mean depth, and mostly too deep. We count that as a miss. It gave no value for 4 more, which may be the harder ones. For impurities of all sorts it missed our pass mark in Ge, since it lacked over a fifth of the levels and it often mistook the change from one guest to another: 30 levels were 23% of the gap off on average, and mostly too high. The tests of the method as it's run here weren't blind: the calculation, and our rules for which values count, were refined after results on those cases had been seen, though nothing was fitted to them."}, "values": {"host_band_gap_eV": 0.94, "stable_charges": [1, -1], "further_charges_may_be_stable": true, "transition_levels": [{"charges": "+1/-1", "above_valence_band_eV": 0.77, "below_conduction_band_eV": 0.16}]}}}, "formation_energy_from_the_elements_in_mid_gap": {"about": "The guest comes from its element at 0 K, and any atom that it replaces returns to its own, so no compound limits their chemical potentials. The Fermi level is in the middle of HSE06's gap, and each method has its own lowest charge there. The elements have r²SCAN's structures and magnetic orders in each method, but for weak moments and moves worth under 0.05 eV, and any change that r²SCAN found in a larger supercell is added in each. Unless it's noted otherwise, the r²SCAN and rev-vdW-DF2 values are VASP's, shifted by our DFT code's difference from it on single points in r²SCAN. The HSE06 value comes from the same code and supercells as its levels, with no dispersion forces. The rev-vdW-DF2 value comes from single points in VASP on r²SCAN's structures and spins, at each charge within 0.5 eV of the lowest in r²SCAN. HSE06's and rev-vdW-DF2's formation energies haven't been checked against measurements.", "r²SCAN+rVV10": {"program": "VASP, shifted towards our DFT code", "charge": 1, "energy_eV": -0.65}, "HSE06": {"program": "our DFT code", "charge": 1, "energy_eV": -0.63, "by_charge_with_fermi_level_at_valence_band_top_eV": {"+1": -1.14, "−1": 0.52}}, "rev-vdW-DF2": {"program": "VASP, shifted towards our DFT code", "charge": 1, "energy_eV": -0.39}, "agreement": {"on_the_sign": "they agree", "spread_eV": 0.26, "spread_as_percent_of_the_mean_size": 47}}, "explaining_quantities": {"about": "These are for the first supercell, and the charges that came out stable, except those whose energy is only an estimate. Each functional relaxes from the last one's structure, and stops once it's predicted to gain under 8 meV more (16 in r²SCAN, after its first step), so distances may be a few hundredths of an Å off its own minimum, or still the last one's. One k-point can split bonds that should be equal, by as much as 6% for a soft centre in a narrow gap, and so a splitting of that size doesn't show a real distortion. A guest's move off its site may be false too. Orbitals are Kohn–Sham ones at the supercell's one k-point, which misses the band edges, and count from that functional's own valence-band top with no correction for the cell's charge, so they aren't transition levels. The nearest atoms needn't all be bonded.", "host_band_edges_on_r²SCAN+rVV10's_structure_with_the_mean_potentials_aligned": {"r²SCAN+rVV10": {"valence_band_top_eV": 0.0, "conduction_band_bottom_eV": 0.74}, "HSE06": {"valence_band_top_eV": -0.15, "conduction_band_bottom_eV": 0.91}}, "host_static_permittivity_in_r²SCAN_principal_values": [13.2, 77.5, 100.7], "r²SCAN+rVV10": {"moments_and_shares": "within VASP's atomic spheres", "nearest_atoms_of_the_replaced_atom_Å": {"Se": [2.53, 2.61, 2.61, 2.76, 2.76, 2.83]}, "by_charge": {"+1": {"nearest_atoms_Å": {"Se": [2.67, 2.68, 2.68, 2.74, 2.74, 2.76]}, "guest_off_its_site_Å": 0.05, "largest_move_of_a_host_atom_Å": 0.12, "the_cell's_moment_μB": 0, "highest_filled_orbital": {"eV": -0.12, "percent_on_the_guest": 0}, "lowest_empty_orbital": {"eV": 0.77, "percent_on_the_guest": 19}}, "0": {"nearest_atoms_Å": {"Se": [2.7, 2.72, 2.72, 2.78, 2.78, 2.85]}, "guest_off_its_site_Å": 0.05, "largest_move_of_a_host_atom_Å": 0.14, "the_cell's_moment_μB": 1, "moment_on_the_guest_μB": 0.15, "highest_filled_orbital": {"eV": 0.58, "percent_on_the_guest": 22}, "lowest_empty_orbital": {"eV": 0.77, "percent_on_the_guest": 21}}}}, "HSE06": {"moments_and_shares": "Hirshfeld's and Voronoi's, in our DFT code", "nearest_atoms_of_the_replaced_atom_Å": {"Se": [2.51, 2.6, 2.6, 2.76, 2.76, 2.83]}, "by_charge": {"+1": {"nearest_atoms_Å": {"Se": [2.63, 2.67, 2.68, 2.73, 2.73, 2.74]}, "guest_off_its_site_Å": 0.04, "largest_move_of_a_host_atom_Å": 0.13, "the_cell's_moment_μB": 0, "highest_filled_orbital": {"eV": -0.15, "percent_on_the_guest": 0}, "lowest_empty_orbital": {"eV": 1.15}}, "-1": {"nearest_atoms_Å": {"Se": [2.81, 2.82, 2.83, 2.88, 2.88, 2.92]}, "guest_off_its_site_Å": 0.13, "largest_move_of_a_host_atom_Å": 0.26, "the_cell's_moment_μB": 0, "highest_filled_orbital": {"eV": 0.48, "percent_on_the_guest": 17}, "lowest_empty_orbital": {"eV": 1.39, "percent_on_the_guest": 1}}}}, "DD-RSH-CAM": {"moments_and_shares": "Hirshfeld's and Voronoi's, in our DFT code", "nearest_atoms_of_the_replaced_atom_Å": {"Se": [2.52, 2.6, 2.6, 2.76, 2.76, 2.82]}, "by_charge": {"+1": {"nearest_atoms_Å": {"Se": [2.64, 2.68, 2.68, 2.74, 2.74, 2.74]}, "guest_off_its_site_Å": 0.04, "largest_move_of_a_host_atom_Å": 0.13, "the_cell's_moment_μB": 0, "highest_filled_orbital": {"eV": -0.14, "percent_on_the_guest": 0}, "lowest_empty_orbital": {"eV": 1.05}}, "-1": {"nearest_atoms_Å": {"Se": [2.82, 2.82, 2.82, 2.88, 2.88, 2.92]}, "guest_off_its_site_Å": 0.12, "largest_move_of_a_host_atom_Å": 0.26, "the_cell's_moment_μB": 0, "highest_filled_orbital": {"eV": 0.48, "percent_on_the_guest": 16}, "lowest_empty_orbital": {"eV": 1.31, "percent_on_the_guest": 1}}}}}, "structure": {"host": {"relaxed_in": "r²SCAN+rVV10", "relaxed_by": "our DFT code", "cell": {"a": 13.681, "b": 3.733, "c": 9.505, "beta": 94.74}, "sites": [["As", "4i", 0.1153, 0, 0.4327], ["As", "4i", 0.2954, 0, 0.8623], ["Se", "4i", 0.131, 0, 0.966], ["Se", "4i", 0.2728, 0, 0.3345], ["Se", "4i", 0.4666, 0, 0.7111]], "starting_structure": "a measured one from the Crystallography Open Database"}, "defect_in_r²SCAN+rVV10": {"supercell_vectors_Å": [[-0.808, 0.0, 9.471], [6.841, -9.333, 0.016], [6.841, 9.333, 0.016]], "the_16_nearest_atoms_from_the_guest_by_charge_Å": {"+1": [["Se", -2.42, 0.0, 1.13], ["Se", 0.9, -1.89, 1.67], ["Se", 0.9, 1.89, 1.67], ["Se", -0.77, -1.87, -1.84], ["Se", -0.77, 1.87, -1.84], ["Se", 2.36, 0.0, -1.43], ["As", -1.48, 1.89, 2.68], ["As", -1.48, -1.89, 2.68], ["As", 1.44, 1.93, -2.81], ["As", 1.44, -1.93, -2.81], ["As", 0.02, 3.8, 0.07], ["As", 0.02, -3.8, 0.07], ["Se", -2.32, 3.73, 1.03], ["Se", -2.32, -3.73, 1.03], ["Se", -0.74, 0.0, 4.57], ["As", -2.18, 0.0, -4.09]], "0": [["Se", -2.45, 0.0, 1.13], ["Se", 0.87, -1.93, 1.71], ["Se", 0.87, 1.93, 1.71], ["Se", -0.78, -1.89, -1.89], ["Se", -0.78, 1.89, -1.89], ["Se", 2.42, 0.0, -1.5], ["As", -1.5, 1.88, 2.67], ["As", -1.5, -1.88, 2.67], ["As", 1.44, -1.93, -2.8], ["As", 1.44, 1.93, -2.8], ["As", -0.01, 3.77, 0.07], ["As", -0.01, -3.77, 0.07], ["Se", -2.36, 3.72, 1.03], ["Se", -2.36, -3.73, 1.03], ["As", -2.17, 0.0, -4.06], ["Se", -0.74, 0.0, 4.56]]}}}, "notes": {"on all the methods": ["Charges from +1 to −1 were calculated, in a supercell of 50 atoms whose images lie 9.5 Å apart. There, at one mean-value k-point, away from Γ, VASP relaxed 42 defect structures with PBEsol, and then, with r²SCAN+rVV10, the best at each charge that the defect held. A relaxation stops, often at its first step in the second functional, once it is predicted to gain under 4 meV more in the first or 8 meV in the second (16 after its first step), and that gain is counted. One that runs out of steps may have up to 50 meV left. The size correction (after Kumagai and Oba) uses a static permittivity of 13 to 101 by axis. Of the structures in PBEsol, 12 began from random distortions on the reported site, at charges of +1, 0 and −1. Where PBEsol left other forms near the best there, the lowest few were relaxed in r²SCAN+rVV10 too. That stage found no clearly lower state that is counted. Each of two sites of As had its own search through the charges. The numbers here are for the site As2, on which the defect costs least in r²SCAN+rVV10, to within 0.05 eV, at a charge of +1.", "The levels on the other site are only for information, and are from r²SCAN+rVV10's energies in the first supercell, counted from HSE06's valence-band top. On As1 it costs 0.04 eV more in mid-gap, and has (+1/−1) at 0.26 eV.", "Only the nearest neighbours are listed, so longer bonds may be left out.", "An element's sites are numbered in the order in which the structure lists them.", "Every value leaves out spin–orbit coupling, which in r²SCAN+rVV10 hardly changes the host's gap.", "The host was relaxed with its symmetry kept. On a coarser k-mesh that both codes took, VASP's gap with the supercell's PAW files differs from our DFT code's in HSE06 by −0.013 eV (−1.2%), and in DD-RSH-CAM by +0.009 eV (+0.9%).", "DD-RSH-CAM's share of exact exchange comes from the electronic permittivity in r²SCAN, and wasn't made self-consistent. Fitted to the screening in the random-phase approximation on r²SCAN's bands, its inverse range is 1.22 Å⁻¹.", "The search can still miss a lower structure. In 91 settled defects of a random sample, twelve further random starting structures at each charge that they held lowered the least energy at some Fermi level by over 0.1 eV in 11, in r²SCAN's first supercell. The median of those falls was 0.4 eV (17% of the gap), and the largest 1.9 eV. Counting unstable charges too, 27 of 424 states fell by over 0.1 eV. This record's values include no such further random structures.", "To scale any error here, 0.1 eV is 9.4% of this crystal's gap in HSE06. The tests and other runs of ours that the methods' notes cite mostly used earlier builds of the programs."], "on r²SCAN+rVV10": ["Aligned by the mean electrostatic potential, HSE06's valence-band top lies 0.15 eV below r²SCAN+rVV10's, and its conduction-band bottom 0.17 eV above r²SCAN+rVV10's, whose gap is 0.74 eV with the supercell's settings. Unless it is said below, a deep level stays put while those edges move, so its depth changes by that edge's shift.", "With r²SCAN+rVV10, VASP also relaxed the states that are stable or nearly so in a larger supercell, of 100 atoms whose images lie 13.7 Å apart, and corrected them likewise. That changed their energies by +0.08 eV at +1 and +0.06 eV at 0. In that cell they and the perfect crystal were last relaxed with four k-points in place of one, which by itself changed their energies by up to 0.01 eV, except that a state with a trapped or a widely spread carrier kept one, and takes that change from a state without it. The results include those changes, while the structures are the first cell's. Any other charge takes the change of the nearest one that was repeated. Counting from the valence-band top, the first cell alone gave (+1/0) at 0.98 eV.", "At a charge of 0 the electron has a wide orbital made of the band's own states, so that electron's energy is counted from the conduction-band bottom, and moves with it from r²SCAN to HSE06.", "At a charge of 0, with one unpaired electron and 33% of the atoms' spin on one Sn and one Se, it has 6 Se at 2.70 to 2.85 Å, where As had 6 Se at 2.53 to 2.85 Å. At a charge of +1, it has 6 Se at 2.67 to 2.76 Å, where As had 6 Se at 2.53 to 2.85 Å.", "These further numbers aren't settled. A state at a charge of −1 isn't counted, since a carrier is too loosely held for this method to be trusted on its energy. If it is counted, then by r²SCAN+rVV10's own states, at +1, 0 and −1, (0/−1) lies 0.09 eV below the conduction-band bottom. A carrier in a wide orbital is counted from its band edge there, and moves with it from r²SCAN to HSE06. The energy of so spread an electron depends on the cell. At its one k-point, the perfect crystal's lowest empty level lies 0.26 eV above the conduction-band bottom.", "With the Fermi level less than 0.26 eV above the valence-band top its energy is below zero, so it would form until it had pushed the Fermi level back.", "The level (+1/0) is probably shallow, since nearly all of its depth is the correction for the cell's size.", "The chemical potentials rest on energies at 0 K in r²SCAN+rVV10, by our DFT code, of the elements, the host and any competing phases, each relaxed within its symmetry and searched for lower magnetic states in small cells. Those phases were picked from lists of known and predicted crystals by earlier calculations and learned potentials' estimates, so one may have been missed. Unmeasured cells that seem to be only the host with a little of the guest weren't counted.", "By these energies, which may misrank them, this crystal lies at least 14 meV per atom above another form of its formula. Competing phases that are at least four fifths that formula were raised by as much for that part of their atoms, or that difference would count many times over."], "on HSE06": ["Our DFT code then relaxed the perfect cell and three of the defect's structures in HSE06, on the same lattice but without dispersion forces. The perfect cell's atoms moved by up to 0.03 Å, which gained 0.09 eV, and the defect's structures were given the same moves beforehand. The valence-band top and the gap of 1.02 eV are HSE06's by our DFT code for the crystal's own cell, whose atoms were relaxed likewise, but on a k-mesh and with its symmetry kept. That narrowed the gap by 0.04 eV.", "At each structure's end our DFT code searched for a lower electronic state, with the net spin free. The atoms were held in that search, so it can miss a state that is lower only once they have moved. For the states that count it found none more than 0.03 eV lower.", "With r²SCAN+rVV10, VASP also relaxed the states that are stable or nearly so in a larger supercell, of 100 atoms whose images lie 13.7 Å apart, and corrected them likewise. That changed their energies by +0.08 eV at +1 and +0.06 eV at 0. In that cell they and the perfect crystal were last relaxed with four k-points in place of one, which by itself changed their energies by up to 0.01 eV, except that a state with a trapped or a widely spread carrier kept one, and takes that change from a state without it. HSE06 wasn't run in that cell, and its energies at those charges are given the same changes. Any other charge takes the change of the nearest one that was repeated.", "As the Fermi level rises through the gap, the defect's charge goes from +1 to −1. (+1/−1) lies 0.83 eV above the valence-band top and 0.19 eV below the conduction-band bottom. It takes more than one electron at once, but there the charge 0 lies 0.02 eV higher, so near that a negative U isn't shown.", "Counting from the valence-band top, the study from r²SCAN+rVV10's energies, in HSE06's gap of 1.06 eV on r²SCAN's structure, has (+1/0) at 0.96 eV.", "At a charge of −1, it has 6 Se at 2.81 to 2.92 Å, where As had 6 Se at 2.51 to 2.85 Å. At a charge of +1, it has 6 Se at 2.63 to 2.74 Å, where As had 6 Se at 2.51 to 2.85 Å.", "The defect's own relaxation in HSE06 gained 0.01 eV at +1, 0.02 eV at 0 and 0.03 eV at −1.", "The following capture's numbers are only for information, and aren't settled, since one of its two states isn't counted as stable. At a charge of −1 the defect can capture a hole from the valence-band top, which frees 0.81 eV. The atoms then move, by 3.3 amu^½ Å in mass-weighted distance, and give 0.25 eV to phonons, so the emission peaks at 0.57 eV. Of that relaxation, 0.06 eV is the correction for the cell's size, mostly for the ions' polarisation beyond it. The motion and its forces are only those within the cell. By the forces that set off that motion, the phonons' mean energy is 18 meV, and so the Huang–Rhys factor is 13. That makes the band 0.16 eV wide at half its height in the cold, and 0.27 eV at 300 K. The two states' parabolas cross 0.33 eV up, which is the classical barrier to capture without light. Any error in HSE06's gap passes into these energies. This capture is at the level (0/−1), 0.81 eV above the valence-band top and 0.21 eV below the conduction-band bottom. That isn't among the levels above, since the state at a charge of 0 misses being stable by 0.02 eV where it comes nearest. In that state, with one unpaired electron and 50% of the atoms' spin on one Sn and four Se, it has 6 Se at 2.70 to 2.83 Å, where As had 6 Se at 2.51 to 2.85 Å."], "on DD-RSH-CAM": ["Our DFT code then relaxed the perfect cell and three of the defect's structures in DD-RSH-CAM, on the same lattice but without dispersion forces. The perfect cell's atoms moved by up to 0.02 Å, which gained 0.05 eV, and the defect's structures were given the same moves beforehand. The valence-band top and the gap of 0.94 eV are DD-RSH-CAM's by our DFT code for the crystal's own cell, whose atoms were relaxed likewise, but on a k-mesh and with its symmetry kept. That narrowed the gap by 0.02 eV. DD-RSH-CAM's share of exact exchange falls from 100% at short range to 6% at long range, which is the inverse of the crystal's electronic permittivity, and is half way between at 0.4 Å.", "At each structure's end our DFT code searched for a lower electronic state, with the net spin free. The atoms were held in that search, so it can miss a state that is lower only once they have moved. For the states that count it found none more than 0.03 eV lower.", "With r²SCAN+rVV10, VASP also relaxed the states that are stable or nearly so in a larger supercell, of 100 atoms whose images lie 13.7 Å apart, and corrected them likewise. That changed their energies by +0.08 eV at +1 and +0.06 eV at 0. In that cell they and the perfect crystal were last relaxed with four k-points in place of one, which by itself changed their energies by up to 0.01 eV, except that a state with a trapped or a widely spread carrier kept one, and takes that change from a state without it. DD-RSH-CAM wasn't run in that cell, and its energies at those charges are given the same changes. Any other charge takes the change of the nearest one that was repeated.", "As the Fermi level rises through the gap, the defect's charge goes from +1 to −1. (+1/−1) lies 0.77 eV above the valence-band top and 0.16 eV below the conduction-band bottom. It takes more than one electron at once, but there the charge 0 lies 0.01 eV higher, so near that a negative U isn't shown.", "Counting from the valence-band top, the study from r²SCAN+rVV10's energies, in HSE06's gap of 1.1 eV, has (+1/0) at 0.96 eV. That puts (+1/0) 0.10 eV below HSE06's conduction-band bottom.", "At a charge of −1, it has 6 Se at 2.82 to 2.92 Å, where As had 6 Se at 2.52 to 2.84 Å. At a charge of +1, it has 6 Se at 2.64 to 2.74 Å, where As had 6 Se at 2.52 to 2.84 Å.", "The defect's own relaxation in DD-RSH-CAM gained 0.02 eV at +1, 0.02 eV at 0 and 0.02 eV at −1.", "The following capture's numbers are only for information, and aren't settled, since one of its two states isn't counted as stable. At a charge of −1 the defect can capture a hole from the valence-band top, which frees 0.76 eV. The atoms then move, by 3.2 amu^½ Å in mass-weighted distance, and give 0.21 eV to phonons, so the emission peaks at 0.54 eV. Of that relaxation, 0.06 eV is the correction for the cell's size, mostly for the ions' polarisation beyond it. The motion and its forces are only those within the cell. By the forces that set off that motion, the phonons' mean energy is 18 meV, and so the Huang–Rhys factor is 12. That makes the band 0.15 eV wide at half its height in the cold, and 0.25 eV at 300 K. The two states' parabolas cross 0.35 eV up, which is the classical barrier to capture without light. Any error in DD-RSH-CAM's gap passes into these energies. This capture is at the level (0/−1), 0.76 eV above the valence-band top and 0.18 eV below the conduction-band bottom. That isn't among the levels above, since the state at a charge of 0 misses being stable by 0.01 eV where it comes nearest. In that state, with one unpaired electron and 48% of the atoms' spin on one Sn and four Se, it has 6 Se at 2.71 to 2.83 Å, where As had 6 Se at 2.52 to 2.84 Å."]}, "run_times": ["HSE06 single point, with a search for lower states, in our DFT code, 2 runs (50 atoms): 231 to 423 s each on 8 vCPUs (AMD EPYC, Intel Xeon).", "HSE06 relaxation, with a search for lower states, in our DFT code, 4 runs (50 atoms): 121 to 380 s each on 8 vCPUs (AMD EPYC, Intel Xeon).", "HSE06 band edges of the host in our DFT code (10 atoms): 22 s on 16 vCPUs (AMD EPYC).", "HSE06 relaxation of the host's own cell in our DFT code (10 atoms): 69 s on 8 vCPUs (AMD EPYC).", "HSE06 band edges of the host in our DFT code (10 atoms): 39 s on 8 vCPUs (AMD EPYC).", "DD-RSH-CAM single point, with a search for lower states, in our DFT code, 2 runs (50 atoms): 186 to 547 s each on 8 vCPUs (AMD EPYC, Intel Xeon).", "DD-RSH-CAM relaxation, with a search for lower states, in our DFT code, 4 runs (50 atoms): 165 to 703 s each on 8 vCPUs (AMD EPYC, Intel Xeon).", "DD-RSH-CAM band edges of the host in our DFT code (10 atoms): 30 s on 16 vCPUs (AMD EPYC).", "DD-RSH-CAM relaxation of the host's own cell in our DFT code (10 atoms): 66 s on 8 vCPUs (AMD EPYC).", "DD-RSH-CAM band edges of the host in our DFT code (10 atoms): 181 s on 8 vCPUs (Intel Xeon).", "HSE06 single point of a reference in our DFT code, 2 runs (2 atoms): 12 to 28 s each on 8 vCPUs (AMD EPYC).", "r²SCAN+rVV10 single point, with a search for lower states, in our DFT code, 3 runs (50 atoms): 43 to 242 s each on 8 vCPUs (AMD EPYC, Intel Xeon).", "r²SCAN+rVV10 single point of a reference in our DFT code, 2 runs (2 atoms): 5 to 7 s each on 8 vCPUs (Intel Xeon)."]}